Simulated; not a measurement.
{"formula": "In2Te2Se", "space_group": "Cc", "property": "point defect", "of": {"defect": "Te vacancy", "site": ["Te", "4a", 0.1494, 0.2773, 0.9034]}, "method": {"name": "HSE06 supercell at one k-point, with the atoms held where r²SCAN+rVV10 left them after a search in PBEsol, and corrected for its size", "program": "VASP 6.6.1, with our DFT code for the band gap and the permittivities, and pydefect 0.10.1 for the correction", "known_error": "Seven anion vacancies' levels were 0.5 eV from measured ones on average."}, "notes": ["Charges from +2 to −4 were calculated, in a supercell of 50 atoms whose images lie 12.2 Å apart. There, at one mean-value k-point, away from Γ, VASP relaxed 20 defect structures with PBEsol, and then, with r²SCAN+rVV10, the best at each charge that the defect held. A relaxation stops, often at its first step in the second functional, once it is predicted to gain under 4 meV more in the first or 8 meV in the second, and that gain is counted. One that runs out of steps may have up to 50 meV left. The size correction (after Kumagai and Oba) uses a static permittivity of 10.8 to 15.1 by axis. Of two sites it is on the one that is lowest at a charge of +2, by 0.05 eV in PBEsol. Its other charges were started only there, and on another site its levels may differ.", "Only the nearest neighbours are listed, so longer bonds may be left out.", "The remaining notes are on the crystal's structure and ground state.", "The gap in r²SCAN+rVV10 is typically 20 to 30% too narrow, by our tests.", "With spin–orbit coupling a gap in r²SCAN+rVV10 is usually too narrow, so it needn't be nearer the real one than the gap without."], "caution": "Some of these results are doubtful; see the notes after them.", "structure": {"cell": {"a": 7.445, "b": 12.829, "c": 7.536, "beta": 109.44}, "sites": [["In", "4a", 0, 0.0895, 0], ["In", "4a", 0.046, 0.2575, 0.5094], ["Te", "4a", 0.1494, 0.2773, 0.9034], ["Te", "4a", 0.1939, 0.076, 0.3937], ["Se", "4a", 0.1397, 0.4185, 0.3629]], "relaxed_in": "r²SCAN+rVV10", "starting_structure": "a calculated one, made by putting other elements into a structure from the Materials Project or the Crystallography Open Database and relaxing it with the learned potential PET-OMat"}, "values": {"host_band_gap_eV": 1.69, "stable_charges": [2, 0, -2], "further_charges_may_be_stable": true, "transition_levels": [{"charges": "+2/0", "above_valence_band_eV": 0.52, "below_conduction_band_eV": 1.17}, {"charges": "0/-2", "above_valence_band_eV": 1.26, "below_conduction_band_eV": 0.43}]}, "ground_state": {"method": "r²SCAN+rVV10", "program": "our DFT code", "energy_above_hull_meV_per_atom": 11, "magnetic_order": "none"}, "notes_on_the_results": {"notes": ["VASP then ran HSE06 on six of the defect's structures and on the perfect cell, with the atoms held. Those are the states that were stable in r²SCAN or might become so, and the hybrid hasn't tested any other charge. The valence-band top is the perfect cell's highest level, moved by r²SCAN's step from its k-point to the true top, and the gap of 1.7 eV is HSE06's by our DFT code. These values leave out spin–orbit coupling, which narrows the ground state's gap by 0.17 eV.", "As the Fermi level rises through the gap, the defect's charge goes from +2 to 0, then −2. (+2/0) lies 0.52 eV above the valence-band top and 1.17 eV below the conduction-band bottom. It takes more than one electron at once (negative U), and there the charge +1 lies 0.43 eV higher. (0/−2) lies 1.26 eV above the valence-band top and 0.43 eV below the conduction-band bottom. It takes more than one electron at once, but there the charge −1 lies 0.03 eV higher, so near that a negative U isn't shown.", "Counting from the valence-band top, the study from r²SCAN+rVV10's energies, in the same gap, has (+2/0) at 0.34 eV; (0/−1) at 1.14 eV; (−1/−2) at 1.16 eV.", "At a charge of +2, one In atom nearby moves 1.0 Å away from the site, and then has 1 Se at 2.47 Å and 2 Te at 2.79 Å, while 2 other In atoms move 0.6 to 0.7 Å away from the site. At a charge of 0, one In atom nearby moves 1.0 Å away from the site, and then has 1 Se at 2.47 Å and 2 Te at 2.78 to 2.81 Å, while 2 other In atoms move 0.7 Å towards the site. At a charge of −2, one In atom nearby moves 1.2 Å towards the site, and then has 1 Se at 2.67 Å, 2 In at 2.89 to 2.93 Å and 2 Te at 2.97 to 3.20 Å, while one other In atom moves 0.9 Å towards the site.", "The study in r²SCAN has these doubts, which the hybrid hasn't tested. With the Fermi level at the valence-band top, Se on Te's site and a distant vacancy of Se together cost 0.5 eV less, so there this vacancy may turn into such a pair."]}, "run_times": {"this_property": ["Our DFT code, r²SCAN single point, 2 runs (10 atoms): 18 s (3×3×3 k-mesh) and 29 s (5×5×5 k-mesh) on 4 vCPUs.", "Our DFT code, r²SCAN single point with band energies, 3 runs (10 atoms): from 8 s (3×3×3 k-mesh, bands at 5 k-points) to 52 s (3×3×3 k-mesh, bands at 76 k-points) on 4 vCPUs, summing to 79 s.", "Our DFT code, HSE06 single point with band energies (10 atoms, 60 k-points, bands at 3 k-points): 2.7 min on 32 vCPUs (Intel Xeon).", "Our DFT code, r²SCAN DFPT Γ-point phonons, permittivity and Born charges with their ground state (10 atoms, 84 k-points, 135-point k-mesh for the density and further k-points of its own for the field's response): 7.0 min on 4 vCPUs (AMD EPYC).", "pydefect, finite-size charge corrections, 32 runs: 2 to 5 s each on 4 vCPUs, summing to 82 s.", "Its runs, timed or not, include those on the perfect crystal, and the semilocal search for the defect's structures."]}}